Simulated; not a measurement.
{"formula": "La2PdPtSb2", "space_group": "P3m1", "property": "band gap", "method": {"name": "HSE06, without phonons or spin–orbit coupling, but for the values that name the coupling", "program": "dft", "known_error": "In our tests HSE06 closed several narrow gaps, of up to 0.3 eV, and an optical one of 0.75 eV. A zero can also be false where the real crystal has a lower symmetry."}, "values": {"band_gap_eV": 0.0, "band_gap_with_spin_orbit_eV": 0.0}, "structure": {"cell": {"a": 4.59, "c": 8.252}, "sites": [["La", "1a", 0, 0, 0], ["La", "1a", 0, 0, 0.499], ["Pd", "1b", "1/3", "2/3", 0.7265], ["Pt", "1c", "2/3", "1/3", 0.2262], ["Sb", "1b", "1/3", "2/3", 0.2596], ["Sb", "1c", "2/3", "1/3", 0.7568]], "relaxed_in": "r²SCAN+rVV10", "starting_structure": "a calculated one from the Open Quantum Materials Database"}, "ground_state": {"method": "r²SCAN+rVV10", "program": "dft", "energy_above_hull_meV_per_atom": 1, "band_gap_eV": 0.0, "band_gap_with_spin_orbit_eV": 0.0, "magnetic_order": "none"}, "notes_on_the_results": {"notes": ["The valence and conduction bands overlap, by at least 0.54 eV.", "When HSE06 is made self-consistent with spin–orbit coupling, any gap is still under 0.05 eV."]}, "run_times": {"this_property": ["HSE06 single point with band energies (6 atoms, 144 k-points, bands at 5 k-points): 36 s on 16 vCPUs (AMD EPYC).", "HSE06+SOC single point (6 atoms, 144 k-points): 2.2 min on 16 vCPUs (AMD EPYC).", "Together these used 45 vCPU-minutes."]}}